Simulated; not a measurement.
{"formula": "BaPt3Au2", "space_group": "P6/mmm", "property": "surface energy and work function", "of": {"face": "(1 0 -1 0)", "terminations": ["Au, with 2 Pt at 0.81 Å beneath it as cut", "BaPt, with Au at 1.62 Å beneath it as cut"]}, "method": {"name": "r²SCAN on a slab", "program": "dft", "known_error": "In our r²SCAN tests, work functions were 0.2 eV too low on average and up to 0.7 (37 faces of 16 crystals), and five elements' mean surface energies within 21% of measurement; compounds' are untested."}, "notes": ["The surface stress is rough: in our test on one face of a metal, it went from 0.8 to 1.9 N/m with the mesh and the thickness.", "The slab's two sides differ, so its energy and stress are their means, and any pair of numbers is in the order of the terminations.", "The slab is bare and stoichiometric. A learned potential (PET-OMat) chose its cut and starting positions, from which r²SCAN relaxed it, with its middle held. A reconstruction may have been missed, and no other thickness was tried.", "The values leave out spin–orbit coupling."], "structure": {"cell": {"a": 5.613, "c": 4.466}, "sites": [["Ba", "1a", 0, 0, 0], ["Pt", "3g", 0.5, 0, 0.5], ["Au", "2c", "1/3", "2/3", 0]], "relaxed_in": "r²SCAN", "starting_structure": "a calculated one from the Open Quantum Materials Database", "slab": {"atoms": 18, "thickness_A": 14.6, "surface_cell": {"a": 4.47, "b": 5.61, "gamma": 90.0}}}, "values": {"mean_surface_energy_J_per_m2": 1.29, "work_function_eV": [5.39, 3.0], "mean_tensile_surface_stress_averaged_over_directions_N_per_m": 1.5, "outer_atoms_move_out_from_slab_middle_A": [{"Au": -0.13}, {"Ba": 0.01, "Pt": -0.08}]}, "ground_state": {"method": "r²SCAN", "program": "dft", "energy_above_hull_meV_per_atom": 3, "magnetic_order": "none"}, "notes_on_the_results": {"notes": ["The cut breaks 16.0 Ba–Pt (3.59 Å), 12.0 Ba–Au (3.24 Å), 8.0 Pt–Au (2.76 Å), 8.0 Pt–Pt (2.81 Å) and 4.0 Au–Au (3.24 Å) bonds per nm², for the two new faces together.", "Another cut of this face gives 1.25 J/m²."]}, "run_times": {"this_property": ["The learned potential PET-OMat, first guess at the structure, which DFT may not use (6 atoms): 7 s on 4 vCPUs (Intel Xeon).", "The learned potential PET-OMat, screening and relaxations of candidate slabs, 4 runs (at most 112 atoms): from 35 s (1 face) to 2.7 min (12 faces) on 16 vCPUs (AMD EPYC), summing to 4.8 min.", "r²SCAN relaxation in a fixed cell, 3 runs (cell with vacuum): from 18 s (24 atoms, 49 k-points, 4 steps) to 1.9 min (48 atoms, 28 k-points, 5 steps) on 16 vCPUs (AMD EPYC), summing to 3.1 min.", "r²SCAN single point, 4 runs: from 23 s (24 atoms, 100 k-points, cell with vacuum) to 97 s (48 atoms, 60 k-points, cell with vacuum) on 16 vCPUs, summing to 4.1 min.", "r²SCAN single point, 2 runs (6 atoms): 27 s (1,500 k-points) and 93 s (1,792 k-points) on 4 vCPUs (Intel Xeon).", "r²SCAN relaxation in a fixed cell (60 atoms, 18 k-points, cell with vacuum, 5 steps): 3.0 min on 16 vCPUs (AMD EPYC).", "r²SCAN relaxation in a fixed cell, 2 runs (cell with vacuum): 4 s (18 atoms, 63 k-points, 4 steps) and 5 s (36 atoms, 36 k-points, 5 steps) on one H100 GPU.", "r²SCAN single point (60 atoms, 32 k-points, cell with vacuum): 7 s on one H100 GPU.", "r²SCAN single point, 3 runs: from 75 s (18 atoms, 130 k-points, cell with vacuum) to 6.6 min (12 atoms, 896 k-points) on 4 vCPUs, summing to 11 min.", "r²SCAN single point, 2 runs: 21 s (12 atoms, 896 k-points) and 1.9 min (36 atoms, 64 k-points, cell with vacuum) on 16 vCPUs (AMD EPYC).", "Together these used 5.4 vCPU-hours and 16 s of an H100.", "These runs were for 6 cuts of its faces together."]}}